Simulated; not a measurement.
{"formula": "BaAg2SiTe3Se", "space_group": "P1", "property": "Pockels effect", "method": {"name": "r²SCAN perturbation theory for χ⁽²⁾, the Raman tensors and the Born charges, and r²SCAN+rVV10 finite displacements for the vibrations at Γ, in a clamped cell at 0 K and at low optical frequency", "program": "The DFT code, with our own scripts for combining those by Veithen, Gonze and Ghosez's formula", "known_error": "The error of these figures isn't known, since our tests against measurement counted no such run."}, "notes": ["The values leave out spin–orbit coupling.", "The remaining notes are on the crystal's structure and ground state.", "The ground state's two gaps alone don't show whether spin–orbit coupling has inverted the bands.", "r²SCAN+rVV10 puts Cu's and Ag's filled d levels too high, so such a compound's gap is typically 0.6 to 1.1 eV too narrow, and can close."], "caution": "Some of these results are doubtful; see the notes after them.", "structure": {"cell": {"a": 6.683, "b": 6.828, "c": 6.852, "alpha": 112.75, "beta": 113.96, "gamma": 100.95}, "sites": [["Ag", "1a", 0, 0, 0], ["Ag", "1a", 0.3298, 0.3334, 0.959], ["Ba", "1a", 0.1504, 0.6768, 0.4561], ["Si", "1a", 0.6837, 0.1622, 0.4627], ["Te", "1a", 0.3242, 0.8071, 0.0724], ["Te", "1a", 0.6249, 0.5151, 0.4632], ["Te", "1a", 0.6971, 0.1958, 0.8477], ["Se", "1a", 0.0277, 0.1531, 0.4764]], "relaxed_in": "r²SCAN+rVV10", "starting_structure": "a calculated one from the Open Quantum Materials Database"}, "values": {"largest_r_pm_per_V": null, "largest_n3r_pm_per_V": null, "largest_n3r_over_the_permittivity_along_the_field_pm_per_V": null}, "ground_state": {"method": "r²SCAN+rVV10", "program": "dft", "energy_above_hull_meV_per_atom": 35, "magnetic_order": "none"}, "notes_on_the_results": {"notes": ["This run failed a check, so its figures are only in these notes, as calculated, and aren't given as values. In r²SCAN+rVV10 the gap is only 0.15 eV, under our limit of 0.3 eV, below which a response of third order may be far off. In r²SCAN+rVV10 the least direct gap is only 0.15 eV, under our limit of 0.7 eV, below which a response of third order depends strongly on the gap, and may not be converged. In r²SCAN+rVV10 the least direct gap is only 0.15 eV, under our limit of 0.3 eV, below which the response to a field may not be converged.", "The electrons' response keeps r²SCAN's own gap, which is about 0.2 eV on its k-mesh, though a mesh can miss the band edges. The cell is clamped, as above its acoustic resonances, so the part that a piezoelectric strain adds is left out.", "r in pm/V, with its electrons' and its ions' parts in brackets, and x along a and y in the plane of a and b: r₂₂ = −52.4 (−54.6, +2.20), r₁₁ = −31.3 (−28.5, −2.87), r₁₃ = −15.6 (−15.0, −0.59), r₆₁ = −14.1 (−15.5, +1.40), r₅₁ = −12.9 (−12.9, +0.08), r₁₂ = −12.2 (−14.1, +1.85), and the other independent entries are smaller.", "The largest coefficient for any polarisation of the light and direction of the field is 54.4 pm/V, for light polarised at θ = 89° from z and φ = −105° from x, and a field at θ = 88° from z and φ = 76° from x. The clamped permittivity along that field is 15.3.", "Of that coefficient, taken as positive, the electrons give +58.3 pm/V and the ions −3.92. The ions' largest parts come from the vibrations at 16 cm⁻¹ (−3.49 pm/V, with its kinetic energy 70% on Ag, 19% on Te and 11% on Ba), 57 cm⁻¹ (−3.00 pm/V, with 64% on Ag, 21% on Te and 12% on Ba) and 50 cm⁻¹ (+2.95 pm/V, with 81% on Ag and 13% on Te).", "The electrons' refractive index n at low frequency is 2.716 for light polarised at θ = 78° from z and φ = −143° from x; 2.828 at θ = 54° from z and φ = 118° from x; 2.993 at θ = 39° from z and φ = −37° from x (x lies along a, and z is normal to a and b). A field E changes the refractive index n by −n³rE/2.", "The product n³r reaches 1173 pm/V, for light polarised at θ = 86° from z and φ = −94° from x, and a field at θ = 90° from z and φ = −96° from x. There n is 2.799 and r is 53.5 pm/V, of which the electrons give +55.5 pm/V and the ions −2.06. The ions' largest parts come from the vibrations at 50 cm⁻¹ (+3.24 pm/V, with its kinetic energy 81% on Ag and 13% on Te) and 16 cm⁻¹ (−2.66 pm/V, with 70% on Ag, 19% on Te and 11% on Ba).", "The ratio of n³r to the clamped permittivity along the field reaches 87.4 pm/V, for light polarised at θ = 85° from z and φ = −98° from x, and a field at θ = 73° from z and φ = −108° from x. There n is 2.790, the clamped permittivity is 12.5, and r is 50.6 pm/V, of which the electrons give +52.4 pm/V and the ions −1.79. The ions' largest parts come from the vibrations at 57 cm⁻¹ (−1.34 pm/V, with its kinetic energy 64% on Ag, 21% on Te and 12% on Ba) and 50 cm⁻¹ (+1.27 pm/V, with 81% on Ag and 13% on Te)."]}, "run_times": {"this_property": ["r²SCAN DFPT Raman tensors and χ⁽²⁾ with their ground state (8 atoms, 4×4×4 k-mesh, 7×7×7 k-mesh for the density and further k-points of its own for the field's response): 40 min on 16 vCPUs (AMD EPYC).", "r²SCAN+rVV10 finite-difference Γ-point phonons with their ground state, 2 runs (8 atoms): 4.0 min (180 k-points) and 27 min (648 k-points) on 16 vCPUs.", "r²SCAN DFPT permittivity and Born charges with their ground state (8 atoms, 180 k-points, further k-points of its own for the field's response): 2.7 min on 16 vCPUs (AMD EPYC).", "Together these used 20 vCPU-hours."]}}